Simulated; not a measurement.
{"material": "amorphous Al₀.₆Zr₀.₄O₁.₀₃N₀.₄₄ on GaN", "family": "amorphous insulators on GaN and silicon carbide", "design": {"channel": "GaN", "host": "Al", "guest": "Zr", "share": 0.4, "nitrogen": 0.3}, "what": "one periodic stack of amorphous Al₀.₆Zr₀.₄O₁.₀₃N₀.₄₄ and GaN(0001), with two interfaces", "formula": "Al30Ga120Zr20H18N144O58", "method": "Quenched from the melt with the learned potential PET-MAD, and partly relaxed in r²SCAN with the channel's inner planes held. The barriers use this stack's line-up, HSE06 edges for the channel, and dielectric-dependent PBE0 edges for the vibrating glass. The channel is two mirrored halves, whose backs are capped with hydrogen and face each other across a gap.", "check_against_measurements": {"summary": "Barriers for holes were compared with 18 photoemission values from three groups, mostly of simple oxides on GaN. A change of insulator within one group's values was 0.63 eV off, against 1.03 eV for predicting no change, but among the metal oxides alone it was hardly better than predicting no change. Barriers for electrons failed the same check (1.6 eV off, no better than no change), and oxynitrides, the interface's own dipole and the other properties are unchecked.", "properties": {"barrier for holes": {"bar": "missed, with an error in a change of 0.63 eV, where 0.5 was allowed and predicting no change gives 1.03", "least_change_taken_as_resolved": "0.65 eV"}}, "failed": {"barrier for electrons": "an error in a change of 1.63 eV, against a bar of 0.50 and 1.60 for predicting no change"}}, "known_limit": "Against 12 measured cases on GaN and SiC, ten of this method's conduction edges were within about 0.8 eV, as often high as low. MgO's was about 3 eV too low, and that of an oxide of Al and Ti 1.5 eV too high. So a change in the barrier for electrons between insulators was no better than predicting none.", "caveats": ["By our own rule, a cell is partly crystallised if its cations' strongest Bragg peak is over half a perfect crystal's. Glassy ones have 0.15 to 0.4 of it, and some lie between.", "The hybrid's gaps of these glasses can miss those of real films by about 2 eV either way. Silica's is 9.9 eV against a measured 8.9 (Afanas'ev and Stesmans, 2000), and MgO's barriers on GaN are 2.3 eV for holes and 0.1 for electrons, against a measured 1.2 and 2.8 (Supardan and colleagues, 2019)."], "against_photoemission": "This very pair wasn't compared. In the check's Al₂O₃ on GaN, the insulator's conduction edge over the channel's valence edge is 0.13 eV above the median of 3 series of measurements (whose values span 0.8 eV), and the barrier for holes is within 0.1 eV of the median of 2 series of measurements (whose values span 0.8 eV). In the check's Al₀.₆₄Ti₀.₃₆O₁.₆₈ on GaN, the insulator's conduction edge over the channel's valence edge is 1.55 eV above one group's measured value, and the barrier for holes is 0.66 eV above one group's measured value. Nitrogen moves the valence edge, and this design may miss by another amount.", "quench_ps": 13.8, "partly_crystallised": false, "strongest_bragg_peak_of_the_cations": 0.297, "barriers_ev": {"electrons": 1.658, "holes": 0.063}, "r2scan_gap_at_one_k_point_ev": 1.535, "largest_force_left_ev_angstrom": 0.752, "structure_from_learned_potential": {"lattice_angstrom": [[9.567, 5.524, 0.0], [-9.567, 5.524, 0.0], [0.0, 0.0, 45.94]], "sites_fractional": [["Ga", 0.9992, 0.4949, 0.61], ["Ga", 0.1661, 0.8341, 0.6086], ["Ga", 0.9999, 0.0017, 0.6123], ["Ga", 0.1678, 0.3317, 0.6125], ["Ga", 0.3382, 0.6688, 0.6095], ["Ga", 0.332, 0.1646, 0.609], ["Ga", 0.499, 0.497, 0.6084], ["Ga", 0.6684, 0.832, 0.6124], ["Ga", 0.5037, 0.0003, 0.6102], ["Ga", 0.669, 0.3331, 0.6089], ["Ga", 0.8288, 0.6635, 0.6141], ["Ga", 0.8322, 0.1634, 0.6098], ["N", 0.1667, 0.6646, 0.5971], ["N", 0.3357, 0.9981, 0.5959], ["N", 0.1651, 0.1667, 0.5964], ["N", 0.3312, 0.498, 0.5971], ["N", 0.5037, 0.8344, 0.5965], ["N", 0.5013, 0.3318, 0.5955], ["N", 0.6667, 0.6653, 0.5969], ["N", 0.8325, 0.9974, 0.5968], ["N", 0.6679, 0.1663, 0.596], ["N", 0.8362, 0.5025, 0.5974], ["N", 0.9957, 0.8308, 0.5978], ["N", 0.0015, 0.3299, 0.5971], ["Ga", 0.1667, 0.6663, 0.5541], ["Ga", 0.3341, 0.0, 0.5537], ["Ga", 0.1657, 0.1666, 0.5543], ["Ga", 0.3324, 0.499, 0.5542], ["Ga", 0.5013, 0.8339, 0.5542], ["Ga", 0.5002, 0.3331, 0.5535], ["Ga", 0.6676, 0.6674, 0.5545], ["Ga", 0.8332, 0.9991, 0.5545], ["Ga", 0.6668, 0.1664, 0.5538], ["Ga", 0.8339, 0.5013, 0.5545], ["Ga", 0.9983, 0.8329, 0.5549], ["Ga", 0.0005, 0.3325, 0.5544], ["N", 0.0, 0.5, 0.5403], ["N", 0.1667, 0.8333, 0.5403], ["N", 0.0, 0.0, 0.5403], ["N", 0.1667, 0.3333, 0.5403], ["N", 0.3333, 0.6667, 0.5403], ["N", 0.3333, 0.1667, 0.5403], ["N", 0.5, 0.5, 0.5403], ["N", 0.6667, 0.8333, 0.5403], ["N", 0.5, 0.0, 0.5403], ["N", 0.6667, 0.3333, 0.5403], ["N", 0.8333, 0.6667, 0.5403], ["N", 0.8333, 0.1667, 0.5403], ["Ga", 0.0, 0.5, 0.4977], ["Ga", 0.1667, 0.8333, 0.4977], ["Ga", 0.0, 0.0, 0.4977], ["Ga", 0.1667, 0.3333, 0.4977], ["Ga", 0.3333, 0.6667, 0.4977], ["Ga", 0.3333, 0.1667, 0.4977], ["Ga", 0.5, 0.5, 0.4977], ["Ga", 0.6667, 0.8333, 0.4977], ["Ga", 0.5, 0.0, 0.4977], ["Ga", 0.6667, 0.3333, 0.4977], ["Ga", 0.8333, 0.6667, 0.4977], ["Ga", 0.8333, 0.1667, 0.4977], ["N", 0.1667, 0.6667, 0.4837], ["N", 0.3333, 1.0, 0.4837], ["N", 0.1667, 0.1667, 0.4837], ["N", 0.3333, 0.5, 0.4837], ["N", 0.5, 0.8333, 0.4837], ["N", 0.5, 0.3333, 0.4837], ["N", 0.6667, 0.6667, 0.4837], ["N", 0.8333, 1.0, 0.4837], ["N", 0.6667, 0.1667, 0.4837], ["N", 0.8333, 0.5, 0.4837], ["N", 0.0, 0.8333, 0.4837], ["N", 1.0, 0.3333, 0.4837], ["Ga", 0.1667, 0.6667, 0.4411], ["Ga", 0.3333, 1.0, 0.4411], ["Ga", 0.1667, 0.1667, 0.4411], ["Ga", 0.3333, 0.5, 0.4411], ["Ga", 0.5, 0.8333, 0.4411], ["Ga", 0.5, 0.3333, 0.4411], ["Ga", 0.6667, 0.6667, 0.4411], ["Ga", 0.8333, 1.0, 0.4411], ["Ga", 0.6667, 0.1667, 0.4411], ["Ga", 0.8333, 0.5, 0.4411], ["Ga", 0.0, 0.8333, 0.4411], ["Ga", 1.0, 0.3333, 0.4411], ["N", 0.0, 0.5, 0.4272], ["N", 0.1667, 0.8333, 0.4272], ["N", 0.0, 0.0, 0.4272], ["N", 0.1667, 0.3333, 0.4272], ["N", 0.3333, 0.6667, 0.4272], ["N", 0.3333, 0.1667, 0.4272], ["N", 0.5, 0.5, 0.4272], ["N", 0.6667, 0.8333, 0.4272], ["N", 0.5, 0.0, 0.4272], ["N", 0.6667, 0.3333, 0.4272], ["N", 0.8333, 0.6667, 0.4272], ["N", 0.8333, 0.1667, 0.4272], ["Ga", 0.0, 0.5, 0.3846], ["Ga", 0.1667, 0.8333, 0.3846], ["Ga", 0.0, 0.0, 0.3846], ["Ga", 0.1667, 0.3333, 0.3846], ["Ga", 0.3333, 0.6667, 0.3846], ["Ga", 0.3333, 0.1667, 0.3846], ["Ga", 0.5, 0.5, 0.3846], ["Ga", 0.6667, 0.8333, 0.3846], ["Ga", 0.5, 0.0, 0.3846], ["Ga", 0.6667, 0.3333, 0.3846], ["Ga", 0.8333, 0.6667, 0.3846], ["Ga", 0.8333, 0.1667, 0.3846], ["N", 0.1667, 0.6667, 0.3707], ["N", 0.3333, 1.0, 0.3707], ["N", 0.1667, 0.1667, 0.3707], ["N", 0.3333, 0.5, 0.3707], ["N", 0.5, 0.8333, 0.3707], ["N", 0.5, 0.3333, 0.3707], ["N", 0.6667, 0.6667, 0.3707], ["N", 0.8333, 1.0, 0.3707], ["N", 0.6667, 0.1667, 0.3707], ["N", 0.8333, 0.5, 0.3707], ["N", 0.0, 0.8333, 0.3707], ["N", 1.0, 0.3333, 0.3707], ["H", 0.3333, 1.0, 0.3485], ["H", 0.1667, 0.1667, 0.3485], ["H", 0.3333, 0.5, 0.3485], ["H", 0.5, 0.8333, 0.3485], ["H", 0.6667, 0.6667, 0.3485], ["H", 0.6667, 0.1667, 0.3485], ["H", 0.8333, 0.5, 0.3485], ["H", 0.0, 0.8333, 0.3485], ["H", 1.0, 0.3333, 0.3485], ["Ga", 0.0025, 0.5002, 0.0018], ["Ga", 0.1602, 0.8339, 0.0008], ["Ga", 0.9957, 0.0014, 0.9993], ["Ga", 0.166, 0.3367, 0.0017], ["Ga", 0.3353, 0.6779, 0.999], ["Ga", 0.3356, 0.1731, 0.0003], ["Ga", 0.4989, 0.5073, 0.0011], ["Ga", 0.6609, 0.8402, 0.9984], ["Ga", 0.4921, 0.0064, 0.9984], ["Ga", 0.6707, 0.3423, 0.0014], ["Ga", 0.8284, 0.6733, 0.001], ["Ga", 0.8351, 0.1723, 0.9997], ["N", 0.1661, 0.6695, 0.0142], ["N", 0.3273, 0.003, 0.0147], ["N", 0.1647, 0.1677, 0.0136], ["N", 0.3317, 0.5081, 0.0137], ["N", 0.4979, 0.8427, 0.0138], ["N", 0.503, 0.3414, 0.0144], ["N", 0.6629, 0.6742, 0.0142], ["N", 0.83, 0.0031, 0.0134], ["N", 0.6662, 0.1713, 0.0127], ["N", 0.8372, 0.5078, 0.0135], ["N", 0.995, 0.8361, 0.0145], ["N", 0.9992, 0.3343, 0.0153], ["Ga", 0.1675, 0.6675, 0.0567], ["Ga", 0.333, 0.0002, 0.0566], ["Ga", 0.1663, 0.1659, 0.0564], ["Ga", 0.3332, 0.5017, 0.0565], ["Ga", 0.4999, 0.8346, 0.0561], ["Ga", 0.5001, 0.334, 0.0569], ["Ga", 0.6662, 0.6682, 0.0567], ["Ga", 0.8329, 0.0001, 0.056], ["Ga", 0.6664, 0.1662, 0.056], ["Ga", 0.834, 0.5011, 0.0567], ["Ga", 0.9996, 0.8341, 0.0568], ["Ga", 0.9997, 0.3329, 0.0573], ["N", 0.0, 0.5, 0.0705], ["N", 0.1667, 0.8333, 0.0705], ["N", 0.0, 0.0, 0.0705], ["N", 0.1667, 0.3333, 0.0705], ["N", 0.3333, 0.6667, 0.0705], ["N", 0.3333, 0.1667, 0.0705], ["N", 0.5, 0.5, 0.0705], ["N", 0.6667, 0.8333, 0.0705], ["N", 0.5, 0.0, 0.0705], ["N", 0.6667, 0.3333, 0.0705], ["N", 0.8333, 0.6667, 0.0705], ["N", 0.8333, 0.1667, 0.0705], ["Ga", 0.0, 0.5, 0.1131], ["Ga", 0.1667, 0.8333, 0.1131], ["Ga", 0.0, 0.0, 0.1131], ["Ga", 0.1667, 0.3333, 0.1131], ["Ga", 0.3333, 0.6667, 0.1131], ["Ga", 0.3333, 0.1667, 0.1131], ["Ga", 0.5, 0.5, 0.1131], ["Ga", 0.6667, 0.8333, 0.1131], ["Ga", 0.5, 0.0, 0.1131], ["Ga", 0.6667, 0.3333, 0.1131], ["Ga", 0.8333, 0.6667, 0.1131], ["Ga", 0.8333, 0.1667, 0.1131], ["N", 0.1667, 0.6667, 0.127], ["N", 0.3333, 1.0, 0.127], ["N", 0.1667, 0.1667, 0.127], ["N", 0.3333, 0.5, 0.127], ["N", 0.5, 0.8333, 0.127], ["N", 0.5, 0.3333, 0.127], ["N", 0.6667, 0.6667, 0.127], ["N", 0.8333, 1.0, 0.127], ["N", 0.6667, 0.1667, 0.127], ["N", 0.8333, 0.5, 0.127], ["N", 0.0, 0.8333, 0.127], ["N", 1.0, 0.3333, 0.127], ["Ga", 0.1667, 0.6667, 0.1696], ["Ga", 0.3333, 1.0, 0.1696], ["Ga", 0.1667, 0.1667, 0.1696], ["Ga", 0.3333, 0.5, 0.1696], ["Ga", 0.5, 0.8333, 0.1696], ["Ga", 0.5, 0.3333, 0.1696], ["Ga", 0.6667, 0.6667, 0.1696], ["Ga", 0.8333, 1.0, 0.1696], ["Ga", 0.6667, 0.1667, 0.1696], ["Ga", 0.8333, 0.5, 0.1696], ["Ga", 0.0, 0.8333, 0.1696], ["Ga", 1.0, 0.3333, 0.1696], ["N", 0.0, 0.5, 0.1835], ["N", 0.1667, 0.8333, 0.1835], ["N", 0.0, 0.0, 0.1835], ["N", 0.1667, 0.3333, 0.1835], ["N", 0.3333, 0.6667, 0.1835], ["N", 0.3333, 0.1667, 0.1835], ["N", 0.5, 0.5, 0.1835], ["N", 0.6667, 0.8333, 0.1835], ["N", 0.5, 0.0, 0.1835], ["N", 0.6667, 0.3333, 0.1835], ["N", 0.8333, 0.6667, 0.1835], ["N", 0.8333, 0.1667, 0.1835], ["Ga", 0.0, 0.5, 0.2261], ["Ga", 0.1667, 0.8333, 0.2261], ["Ga", 0.0, 0.0, 0.2261], ["Ga", 0.1667, 0.3333, 0.2261], ["Ga", 0.3333, 0.6667, 0.2261], ["Ga", 0.3333, 0.1667, 0.2261], ["Ga", 0.5, 0.5, 0.2261], ["Ga", 0.6667, 0.8333, 0.2261], ["Ga", 0.5, 0.0, 0.2261], ["Ga", 0.6667, 0.3333, 0.2261], ["Ga", 0.8333, 0.6667, 0.2261], ["Ga", 0.8333, 0.1667, 0.2261], ["N", 0.1667, 0.6667, 0.2401], ["N", 0.3333, 1.0, 0.2401], ["N", 0.1667, 0.1667, 0.2401], ["N", 0.3333, 0.5, 0.2401], ["N", 0.5, 0.8333, 0.2401], ["N", 0.5, 0.3333, 0.2401], ["N", 0.6667, 0.6667, 0.2401], ["N", 0.8333, 1.0, 0.2401], ["N", 0.6667, 0.1667, 0.2401], ["N", 0.8333, 0.5, 0.2401], ["N", 0.0, 0.8333, 0.2401], ["N", 1.0, 0.3333, 0.2401], ["H", 0.3333, 1.0, 0.2623], ["H", 0.1667, 0.1667, 0.2623], ["H", 0.3333, 0.5, 0.2623], ["H", 0.5, 0.8333, 0.2623], ["H", 0.6667, 0.6667, 0.2623], ["H", 0.6667, 0.1667, 0.2623], ["H", 0.8333, 0.5, 0.2623], ["H", 0.0, 0.8333, 0.2623], ["H", 1.0, 0.3333, 0.2623], ["Al", 0.2823, 0.0028, 0.9458], ["O", 0.174, 0.0106, 0.6947], ["Al", 0.7761, 0.5185, 0.9392], ["O", 0.5325, 0.2065, 0.9068], ["Al", 0.3074, 0.9687, 0.8828], ["O", 0.3608, 0.8504, 0.9048], ["O", 0.6524, 0.5077, 0.9127], ["O", 0.8268, 0.3241, 0.6919], ["N", 0.7266, 0.1865, 0.8313], ["O", 0.6439, 0.7144, 0.7606], ["O", 0.2418, 0.9398, 0.7909], ["Al", 0.6902, 0.3437, 0.8223], ["O", 0.0177, 0.6769, 0.6915], ["Al", 0.6269, 0.6391, 0.6691], ["N", 0.0339, 0.545, 0.8544], ["O", 0.0091, 0.4794, 0.6508], ["O", 0.4483, 0.608, 0.8041], ["Zr", 0.2955, 0.4889, 0.8835], ["Al", 0.57, 0.007, 0.8295], ["O", 0.8757, 0.1896, 0.9597], ["O", 0.0295, 0.48, 0.9617], ["Al", 0.7901, 0.8426, 0.7884], ["O", 0.8823, 0.7582, 0.7721], ["N", 0.3365, 0.3558, 0.9078], ["Zr", 0.8195, 0.0118, 0.9337], ["N", 0.4619, 0.043, 0.856], ["Al", 0.3722, 0.7037, 0.8138], ["O", 0.683, 0.3797, 0.8609], ["O", 0.7297, 0.7621, 0.825], ["O", 0.0307, 0.5705, 0.7493], ["N", 0.8049, 0.654, 0.6566], ["N", 0.8525, 0.4622, 0.8023], ["O", 0.8065, 0.8304, 0.9143], ["N", 0.9491, 0.6215, 0.9185], ["O", 0.0067, 0.1783, 0.9156], ["O", 0.6023, 0.4693, 0.8108], ["N", 0.4691, 0.0883, 0.7458], ["O", 0.9627, 0.1716, 0.6946], ["O", 0.1718, 0.8402, 0.6493], ["Al", 0.9924, 0.3348, 0.6771], ["O", 0.3334, 0.8318, 0.6939], ["N", 0.1599, 0.4906, 0.6991], ["O", 0.5189, 0.0084, 0.6514], ["Zr", 0.1485, 0.6485, 0.9371], ["Zr", 0.6155, 0.6736, 0.9317], ["O", 0.1933, 0.6513, 0.8083], ["N", 0.1682, 0.322, 0.8611], ["N", 0.1433, 0.8278, 0.9595], ["O", 0.6404, 0.0005, 0.9132], ["Zr", 0.8803, 0.4867, 0.8818], ["O", 0.8207, 0.1592, 0.6505], ["O", 0.1693, 0.331, 0.6548], ["O", 0.3399, 0.7204, 0.9583], ["Al", 0.3066, 0.4569, 0.6846], ["O", 0.8352, 0.3072, 0.899], ["N", 0.4202, 0.381, 0.7548], ["N", 0.5207, 0.2093, 0.8014], ["O", 0.7974, 0.6615, 0.9604], ["Al", 0.5738, 0.5962, 0.8267], ["O", 0.2401, 0.4656, 0.7582], ["Zr", 0.8822, 0.1204, 0.7365], ["Zr", 0.4527, 0.5938, 0.747], ["O", 0.8069, 0.6302, 0.7219], ["Zr", 0.3344, 0.0049, 0.6749], ["Al", 0.6257, 0.2021, 0.7683], ["Al", 0.1801, 0.7102, 0.845], ["Al", 0.5004, 0.3218, 0.6637], ["O", 0.1797, 0.3346, 0.9612], ["O", 0.6843, 0.3564, 0.9592], ["N", 0.0007, 0.0166, 0.6535], ["Al", 0.6751, 0.1685, 0.6727], ["Zr", 0.493, 0.3521, 0.8832], ["N", 0.4661, 0.0213, 0.9571], ["Zr", 0.1711, 0.6544, 0.6733], ["Zr", 0.126, 0.1464, 0.8847], ["N", 0.6672, 0.8242, 0.6539], ["O", 0.4805, 0.5042, 0.9603], ["O", 0.3465, 0.6803, 0.6501], ["Zr", 0.4925, 0.2831, 0.7269], ["O", 0.1504, 0.4847, 0.9145], ["O", 0.4687, 0.8841, 0.8009], ["N", 0.0295, 0.3237, 0.8057], ["Al", 0.4836, 0.8246, 0.8802], ["Al", 0.0374, 0.3277, 0.9396], ["O", 0.9636, 0.9695, 0.9592], ["N", 0.6367, 0.9306, 0.8574], ["Zr", 0.9914, 0.8338, 0.9307], ["Al", 0.4905, 0.8828, 0.9396], ["Al", 0.172, 0.5544, 0.7385], ["O", 0.5154, 0.1758, 0.6897], ["O", 0.7688, 0.1676, 0.7684], ["Al", 0.8049, 0.7794, 0.737], ["O", 0.3468, 0.7066, 0.8538], ["N", 0.334, 0.1704, 0.6494], ["Al", 0.1807, 0.1655, 0.671], ["O", 0.4852, 0.6946, 0.9041], ["O", 0.1972, 0.872, 0.8523], ["Zr", 0.5161, 0.8259, 0.6807], ["N", 0.2667, 0.246, 0.803], ["O", 0.4873, 0.5144, 0.8602], ["N", 0.637, 0.8449, 0.9571], ["N", 0.3592, 0.1924, 0.9586], ["Al", 0.3339, 0.3407, 0.947], ["O", 0.6008, 0.4343, 0.6943], ["O", 0.6604, 0.3244, 0.6495], ["O", 0.0673, 0.1932, 0.7498], ["Al", 0.7939, 0.9286, 0.8446], ["Al", 0.2255, 0.302, 0.7662], ["Zr", 0.9816, 0.8424, 0.6776], ["N", 0.4841, 0.6261, 0.6991], ["Al", 0.1526, 0.2907, 0.8233], ["Al", 0.8508, 0.1806, 0.8048], ["O", 0.3157, 0.1704, 0.8637], ["Al", 0.5326, 0.2056, 0.9452], ["O", 0.8482, 0.8765, 0.7019], ["O", 0.3415, 0.7166, 0.7466], ["Zr", 0.357, 0.903, 0.7648], ["Zr", 0.6641, 0.1486, 0.8788], ["Zr", 0.3268, 0.0756, 0.824], ["Zr", 0.8609, 0.5607, 0.7649], ["Al", 0.0191, 0.4789, 0.8153], ["O", 0.6807, 0.365, 0.7487], ["O", 0.316, 0.3041, 0.6954], ["O", 0.8314, 0.9421, 0.7539], ["O", 0.9563, 0.009, 0.8631], ["Al", 0.8355, 0.0127, 0.6722], ["O", 0.4987, 0.4826, 0.6492], ["O", 0.8327, 0.0072, 0.8086], ["N", 0.1827, 0.9814, 0.9101], ["Al", 0.4567, 0.3389, 0.7923], ["O", 0.683, 0.0175, 0.6955], ["Zr", 0.8131, 0.5087, 0.6872]]}, "structure_after_r2scan": {"lattice_angstrom": [[9.567, 5.524, 0.0], [-9.567, 5.524, 0.0], [0.0, 0.0, 45.94]], "sites_fractional": [["Ga", 0.9971, 0.4997, 0.6115], ["Ga", 0.1647, 0.8374, 0.6093], ["Ga", 0.9974, 0.0042, 0.6122], ["Ga", 0.1634, 0.3339, 0.6107], ["Ga", 0.3319, 0.6663, 0.61], ["Ga", 0.3315, 0.1717, 0.6108], ["Ga", 0.498, 0.5007, 0.6071], ["Ga", 0.6662, 0.8391, 0.6113], ["Ga", 0.5023, 0.0037, 0.6106], ["Ga", 0.6643, 0.3379, 0.6103], ["Ga", 0.8272, 0.6676, 0.6148], ["Ga", 0.8304, 0.1697, 0.6091], ["N", 0.1643, 0.6679, 0.5974], ["N", 0.3344, 0.0036, 0.597], ["N", 0.1636, 0.1685, 0.5965], ["N", 0.3295, 0.4997, 0.5961], ["N", 0.4972, 0.8348, 0.597], ["N", 0.4991, 0.3349, 0.5954], ["N", 0.6663, 0.6708, 0.5968], ["N", 0.8316, 0.0038, 0.5963], ["N", 0.6652, 0.1712, 0.5962], ["N", 0.8331, 0.5051, 0.5981], ["N", 0.9943, 0.8335, 0.598], ["N", 0.9983, 0.3356, 0.5967], ["Ga", 0.1662, 0.6666, 0.5545], ["Ga", 0.334, 0.0009, 0.5544], ["Ga", 0.166, 0.1666, 0.5544], ["Ga", 0.3323, 0.4996, 0.5538], ["Ga", 0.5001, 0.8337, 0.5544], ["Ga", 0.4999, 0.3328, 0.5536], ["Ga", 0.6681, 0.6681, 0.5545], ["Ga", 0.8335, 0.0003, 0.5543], ["Ga", 0.6664, 0.1672, 0.554], ["Ga", 0.8335, 0.5016, 0.5551], ["Ga", 0.9981, 0.833, 0.5551], ["Ga", 0.0, 0.3337, 0.5542], ["N", 0.0, 0.5, 0.5403], ["N", 0.1667, 0.8333, 0.5403], ["N", 0.0, 0.0, 0.5403], ["N", 0.1667, 0.3333, 0.5403], ["N", 0.3333, 0.6667, 0.5403], ["N", 0.3333, 0.1667, 0.5403], ["N", 0.5, 0.5, 0.5403], ["N", 0.6667, 0.8333, 0.5403], ["N", 0.5, 0.0, 0.5403], ["N", 0.6667, 0.3333, 0.5403], ["N", 0.8333, 0.6667, 0.5403], ["N", 0.8333, 0.1667, 0.5403], ["Ga", 0.0, 0.5, 0.4977], ["Ga", 0.1667, 0.8333, 0.4977], ["Ga", 0.0, 0.0, 0.4977], ["Ga", 0.1667, 0.3333, 0.4977], ["Ga", 0.3333, 0.6667, 0.4977], ["Ga", 0.3333, 0.1667, 0.4977], ["Ga", 0.5, 0.5, 0.4977], ["Ga", 0.6667, 0.8333, 0.4977], ["Ga", 0.5, 0.0, 0.4977], ["Ga", 0.6667, 0.3333, 0.4977], ["Ga", 0.8333, 0.6667, 0.4977], ["Ga", 0.8333, 0.1667, 0.4977], ["N", 0.1667, 0.6667, 0.4837], ["N", 0.3333, 1.0, 0.4837], ["N", 0.1667, 0.1667, 0.4837], ["N", 0.3333, 0.5, 0.4837], ["N", 0.5, 0.8333, 0.4837], ["N", 0.5, 0.3333, 0.4837], ["N", 0.6667, 0.6667, 0.4837], ["N", 0.8333, 1.0, 0.4837], ["N", 0.6667, 0.1667, 0.4837], ["N", 0.8333, 0.5, 0.4837], ["N", 0.0, 0.8333, 0.4837], ["N", 1.0, 0.3333, 0.4837], ["Ga", 0.1667, 0.6667, 0.4411], ["Ga", 0.3333, 1.0, 0.4411], ["Ga", 0.1667, 0.1667, 0.4411], ["Ga", 0.3333, 0.5, 0.4411], ["Ga", 0.5, 0.8333, 0.4411], ["Ga", 0.5, 0.3333, 0.4411], ["Ga", 0.6667, 0.6667, 0.4411], ["Ga", 0.8333, 1.0, 0.4411], ["Ga", 0.6667, 0.1667, 0.4411], ["Ga", 0.8333, 0.5, 0.4411], ["Ga", 0.0, 0.8333, 0.4411], ["Ga", 1.0, 0.3333, 0.4411], ["N", 0.0, 0.5, 0.4272], ["N", 0.1667, 0.8333, 0.4272], ["N", 0.0, 0.0, 0.4272], ["N", 0.1667, 0.3333, 0.4272], ["N", 0.3333, 0.6667, 0.4272], ["N", 0.3333, 0.1667, 0.4272], ["N", 0.5, 0.5, 0.4272], ["N", 0.6667, 0.8333, 0.4272], ["N", 0.5, 0.0, 0.4272], ["N", 0.6667, 0.3333, 0.4272], ["N", 0.8333, 0.6667, 0.4272], ["N", 0.8333, 0.1667, 0.4272], ["Ga", 0.0, 0.5, 0.3846], ["Ga", 0.1667, 0.8333, 0.3846], ["Ga", 0.0, 0.0, 0.3846], ["Ga", 0.1667, 0.3333, 0.3846], ["Ga", 0.3333, 0.6667, 0.3846], ["Ga", 0.3333, 0.1667, 0.3846], ["Ga", 0.5, 0.5, 0.3846], ["Ga", 0.6667, 0.8333, 0.3846], ["Ga", 0.5, 0.0, 0.3846], ["Ga", 0.6667, 0.3333, 0.3846], ["Ga", 0.8333, 0.6667, 0.3846], ["Ga", 0.8333, 0.1667, 0.3846], ["N", 0.1667, 0.6667, 0.3707], ["N", 0.3333, 1.0, 0.3707], ["N", 0.1667, 0.1667, 0.3707], ["N", 0.3333, 0.5, 0.3707], ["N", 0.5, 0.8333, 0.3707], ["N", 0.5, 0.3333, 0.3707], ["N", 0.6667, 0.6667, 0.3707], ["N", 0.8333, 1.0, 0.3707], ["N", 0.6667, 0.1667, 0.3707], ["N", 0.8333, 0.5, 0.3707], ["N", 0.0, 0.8333, 0.3707], ["N", 1.0, 0.3333, 0.3707], ["H", 0.3333, 1.0, 0.3485], ["H", 0.1667, 0.1667, 0.3485], ["H", 0.3333, 0.5, 0.3485], ["H", 0.5, 0.8333, 0.3485], ["H", 0.6667, 0.6667, 0.3485], ["H", 0.6667, 0.1667, 0.3485], ["H", 0.8333, 0.5, 0.3485], ["H", 0.0, 0.8333, 0.3485], ["H", 1.0, 0.3333, 0.3485], ["Ga", 0.0068, 0.4969, 0.0001], ["Ga", 0.1614, 0.8277, 0.9999], ["Ga", 0.998, 0.9963, 0.999], ["Ga", 0.1687, 0.3322, 0.002], ["Ga", 0.3359, 0.6714, 0.0003], ["Ga", 0.337, 0.1676, 0.0003], ["Ga", 0.5012, 0.5024, 0.0013], ["Ga", 0.6631, 0.8351, 0.9985], ["Ga", 0.4933, 0.0005, 0.9991], ["Ga", 0.6741, 0.339, 0.0011], ["Ga", 0.8321, 0.6674, 0.0], ["Ga", 0.8375, 0.1682, 0.9996], ["N", 0.1671, 0.6651, 0.0145], ["N", 0.328, 0.9977, 0.0147], ["N", 0.1665, 0.1629, 0.0138], ["N", 0.3344, 0.5031, 0.0143], ["N", 0.5003, 0.8381, 0.0143], ["N", 0.5054, 0.3369, 0.0144], ["N", 0.667, 0.6694, 0.0138], ["N", 0.8329, 0.9995, 0.0134], ["N", 0.6682, 0.1676, 0.0128], ["N", 0.8408, 0.5035, 0.0133], ["N", 0.9969, 0.8313, 0.0141], ["N", 0.0018, 0.3312, 0.015], ["Ga", 0.1669, 0.6668, 0.0565], ["Ga", 0.3326, 0.9995, 0.0565], ["Ga", 0.1663, 0.1652, 0.0563], ["Ga", 0.3335, 0.5011, 0.0567], ["Ga", 0.5004, 0.8344, 0.0563], ["Ga", 0.5005, 0.3337, 0.0567], ["Ga", 0.6669, 0.6678, 0.0563], ["Ga", 0.8332, 0.9997, 0.0559], ["Ga", 0.6667, 0.166, 0.0559], ["Ga", 0.8349, 0.5011, 0.0563], ["Ga", 0.9999, 0.8335, 0.0563], ["Ga", 0.9999, 0.3329, 0.057], ["N", 0.0, 0.5, 0.0705], ["N", 0.1667, 0.8333, 0.0705], ["N", 0.0, 0.0, 0.0705], ["N", 0.1667, 0.3333, 0.0705], ["N", 0.3333, 0.6667, 0.0705], ["N", 0.3333, 0.1667, 0.0705], ["N", 0.5, 0.5, 0.0705], ["N", 0.6667, 0.8333, 0.0705], ["N", 0.5, 0.0, 0.0705], ["N", 0.6667, 0.3333, 0.0705], ["N", 0.8333, 0.6667, 0.0705], ["N", 0.8333, 0.1667, 0.0705], ["Ga", 0.0, 0.5, 0.1131], ["Ga", 0.1667, 0.8333, 0.1131], ["Ga", 0.0, 0.0, 0.1131], ["Ga", 0.1667, 0.3333, 0.1131], ["Ga", 0.3333, 0.6667, 0.1131], ["Ga", 0.3333, 0.1667, 0.1131], ["Ga", 0.5, 0.5, 0.1131], ["Ga", 0.6667, 0.8333, 0.1131], ["Ga", 0.5, 0.0, 0.1131], ["Ga", 0.6667, 0.3333, 0.1131], ["Ga", 0.8333, 0.6667, 0.1131], ["Ga", 0.8333, 0.1667, 0.1131], ["N", 0.1667, 0.6667, 0.127], ["N", 0.3333, 1.0, 0.127], ["N", 0.1667, 0.1667, 0.127], ["N", 0.3333, 0.5, 0.127], ["N", 0.5, 0.8333, 0.127], ["N", 0.5, 0.3333, 0.127], ["N", 0.6667, 0.6667, 0.127], ["N", 0.8333, 1.0, 0.127], ["N", 0.6667, 0.1667, 0.127], ["N", 0.8333, 0.5, 0.127], ["N", 0.0, 0.8333, 0.127], ["N", 1.0, 0.3333, 0.127], ["Ga", 0.1667, 0.6667, 0.1696], ["Ga", 0.3333, 1.0, 0.1696], ["Ga", 0.1667, 0.1667, 0.1696], ["Ga", 0.3333, 0.5, 0.1696], ["Ga", 0.5, 0.8333, 0.1696], ["Ga", 0.5, 0.3333, 0.1696], ["Ga", 0.6667, 0.6667, 0.1696], ["Ga", 0.8333, 1.0, 0.1696], ["Ga", 0.6667, 0.1667, 0.1696], ["Ga", 0.8333, 0.5, 0.1696], ["Ga", 0.0, 0.8333, 0.1696], ["Ga", 1.0, 0.3333, 0.1696], ["N", 0.0, 0.5, 0.1835], ["N", 0.1667, 0.8333, 0.1835], ["N", 0.0, 0.0, 0.1835], ["N", 0.1667, 0.3333, 0.1835], ["N", 0.3333, 0.6667, 0.1835], ["N", 0.3333, 0.1667, 0.1835], ["N", 0.5, 0.5, 0.1835], ["N", 0.6667, 0.8333, 0.1835], ["N", 0.5, 0.0, 0.1835], ["N", 0.6667, 0.3333, 0.1835], ["N", 0.8333, 0.6667, 0.1835], ["N", 0.8333, 0.1667, 0.1835], ["Ga", 0.0, 0.5, 0.2261], ["Ga", 0.1667, 0.8333, 0.2261], ["Ga", 0.0, 0.0, 0.2261], ["Ga", 0.1667, 0.3333, 0.2261], ["Ga", 0.3333, 0.6667, 0.2261], ["Ga", 0.3333, 0.1667, 0.2261], ["Ga", 0.5, 0.5, 0.2261], ["Ga", 0.6667, 0.8333, 0.2261], ["Ga", 0.5, 0.0, 0.2261], ["Ga", 0.6667, 0.3333, 0.2261], ["Ga", 0.8333, 0.6667, 0.2261], ["Ga", 0.8333, 0.1667, 0.2261], ["N", 0.1667, 0.6667, 0.2401], ["N", 0.3333, 1.0, 0.2401], ["N", 0.1667, 0.1667, 0.2401], ["N", 0.3333, 0.5, 0.2401], ["N", 0.5, 0.8333, 0.2401], ["N", 0.5, 0.3333, 0.2401], ["N", 0.6667, 0.6667, 0.2401], ["N", 0.8333, 1.0, 0.2401], ["N", 0.6667, 0.1667, 0.2401], ["N", 0.8333, 0.5, 0.2401], ["N", 0.0, 0.8333, 0.2401], ["N", 1.0, 0.3333, 0.2401], ["H", 0.3333, 1.0, 0.2623], ["H", 0.1667, 0.1667, 0.2623], ["H", 0.3333, 0.5, 0.2623], ["H", 0.5, 0.8333, 0.2623], ["H", 0.6667, 0.6667, 0.2623], ["H", 0.6667, 0.1667, 0.2623], ["H", 0.8333, 0.5, 0.2623], ["H", 0.0, 0.8333, 0.2623], ["H", 1.0, 0.3333, 0.2623], ["Al", 0.2875, 0.9929, 0.9455], ["O", 0.1742, 0.027, 0.6949], ["Al", 0.7894, 0.5067, 0.937], ["O", 0.5326, 0.1899, 0.9084], ["Al", 0.3143, 0.9928, 0.8788], ["O", 0.3615, 0.8056, 0.9092], ["O", 0.6567, 0.4931, 0.9128], ["O", 0.8192, 0.3281, 0.6919], ["N", 0.7282, 0.1671, 0.8154], ["O", 0.6136, 0.6293, 0.7511], ["O", 0.2587, 0.9302, 0.7873], ["Al", 0.6919, 0.3311, 0.8212], ["O", 0.0127, 0.687, 0.693], ["Al", 0.6325, 0.6673, 0.665], ["N", 0.0833, 0.5385, 0.8595], ["O", 0.0019, 0.4909, 0.6522], ["O", 0.4478, 0.5771, 0.8088], ["Zr", 0.2999, 0.4882, 0.8833], ["Al", 0.5857, 0.9985, 0.8301], ["O", 0.879, 0.181, 0.9598], ["O", 0.0373, 0.4777, 0.9605], ["Al", 0.8342, 0.8476, 0.7944], ["O", 0.8848, 0.7358, 0.7766], ["N", 0.3413, 0.3479, 0.9077], ["Zr", 0.8286, 0.0015, 0.934], ["N", 0.4781, 0.0345, 0.8566], ["Al", 0.3901, 0.6895, 0.8156], ["O", 0.6772, 0.3433, 0.8603], ["O", 0.7422, 0.7574, 0.8275], ["O", 0.0432, 0.5446, 0.7561], ["N", 0.8021, 0.6644, 0.6576], ["N", 0.8792, 0.4765, 0.8146], ["O", 0.8128, 0.8213, 0.9148], ["N", 0.957, 0.6129, 0.9144], ["O", 0.0122, 0.1738, 0.9164], ["O", 0.6218, 0.4633, 0.8074], ["N", 0.5234, 0.0606, 0.7495], ["O", 0.9868, 0.181, 0.6926], ["O", 0.1713, 0.8484, 0.65], ["Al", 0.9924, 0.3453, 0.6789], ["O", 0.3397, 0.8429, 0.6927], ["N", 0.1564, 0.4974, 0.6989], ["O", 0.5236, 0.0226, 0.6515], ["Zr", 0.1689, 0.6495, 0.9335], ["Zr", 0.6252, 0.6612, 0.9325], ["O", 0.2141, 0.6485, 0.811], ["N", 0.1872, 0.3171, 0.8606], ["N", 0.1463, 0.8177, 0.9586], ["O", 0.6329, 0.9815, 0.9139], ["Zr", 0.8982, 0.4839, 0.8751], ["O", 0.8152, 0.1712, 0.6503], ["O", 0.1594, 0.3416, 0.6518], ["O", 0.3418, 0.7068, 0.9606], ["Al", 0.3059, 0.4963, 0.6743], ["O", 0.8474, 0.3048, 0.8945], ["N", 0.4197, 0.317, 0.751], ["N", 0.5167, 0.1979, 0.8024], ["O", 0.8076, 0.648, 0.9592], ["Al", 0.5905, 0.5835, 0.8266], ["O", 0.2482, 0.4227, 0.7518], ["Zr", 0.885, 0.0584, 0.7346], ["Zr", 0.4455, 0.517, 0.7319], ["O", 0.812, 0.5872, 0.7288], ["Zr", 0.3327, 0.0198, 0.6746], ["Al", 0.6676, 0.1651, 0.7763], ["Al", 0.2111, 0.712, 0.848], ["Al", 0.4681, 0.3481, 0.6695], ["O", 0.1848, 0.3254, 0.9619], ["O", 0.6919, 0.3475, 0.959], ["N", 0.9922, 0.0191, 0.6532], ["Al", 0.6698, 0.1956, 0.6688], ["Zr", 0.5024, 0.3475, 0.8838], ["N", 0.4689, 0.0107, 0.9578], ["Zr", 0.1666, 0.6647, 0.6765], ["Zr", 0.1399, 0.148, 0.8863], ["N", 0.6718, 0.8473, 0.6525], ["O", 0.4854, 0.4955, 0.9607], ["O", 0.3222, 0.6467, 0.6507], ["Zr", 0.5505, 0.255, 0.7336], ["O", 0.1652, 0.4739, 0.9159], ["O", 0.4868, 0.8661, 0.8028], ["N", 0.0544, 0.3273, 0.806], ["Al", 0.5086, 0.8255, 0.8831], ["Al", 0.045, 0.3238, 0.9405], ["O", 0.9669, 0.9606, 0.9589], ["N", 0.6654, 0.9453, 0.8594], ["Zr", 0.9992, 0.8223, 0.9286], ["Al", 0.49, 0.866, 0.9419], ["Al", 0.1804, 0.5322, 0.7404], ["O", 0.5182, 0.1597, 0.6934], ["O", 0.8218, 0.15, 0.7638], ["Al", 0.7931, 0.7339, 0.7424], ["O", 0.3771, 0.7098, 0.8552], ["N", 0.3293, 0.1859, 0.6515], ["Al", 0.1608, 0.1834, 0.673], ["O", 0.5084, 0.6802, 0.9023], ["O", 0.2089, 0.8666, 0.8516], ["Zr", 0.5291, 0.8456, 0.6846], ["N", 0.2756, 0.2308, 0.802], ["O", 0.5102, 0.5007, 0.8599], ["N", 0.6416, 0.8354, 0.9574], ["N", 0.3632, 0.1841, 0.9587], ["Al", 0.3388, 0.3338, 0.9469], ["O", 0.5908, 0.4241, 0.6991], ["O", 0.6518, 0.3338, 0.6507], ["O", 0.0709, 0.128, 0.7495], ["Al", 0.8147, 0.9284, 0.848], ["Al", 0.2303, 0.2573, 0.7629], ["Zr", 0.9866, 0.8542, 0.679], ["N", 0.4931, 0.6455, 0.6929], ["Al", 0.1822, 0.298, 0.8223], ["Al", 0.8885, 0.1713, 0.8014], ["O", 0.3222, 0.1535, 0.8641], ["Al", 0.5357, 0.1963, 0.9467], ["O", 0.8699, 0.8575, 0.7111], ["O", 0.3395, 0.6944, 0.7456], ["Zr", 0.38, 0.8775, 0.766], ["Zr", 0.6599, 0.1386, 0.8832], ["Zr", 0.3293, 0.0685, 0.8197], ["Zr", 0.8795, 0.5415, 0.7724], ["Al", 0.0478, 0.4781, 0.8193], ["O", 0.7206, 0.3385, 0.7594], ["O", 0.3221, 0.3516, 0.6911], ["O", 0.7886, 0.8853, 0.7602], ["O", 0.9708, 0.9951, 0.8678], ["Al", 0.8352, 0.0317, 0.6679], ["O", 0.5005, 0.5017, 0.6479], ["O", 0.8852, 0.0104, 0.8124], ["N", 0.1931, 0.9752, 0.9098], ["Al", 0.4664, 0.3281, 0.7908], ["O", 0.716, 0.0025, 0.6994], ["Zr", 0.8065, 0.5126, 0.6883]]}, "definitions": "The barrier for holes is the channel's valence edge less the insulator's, and that for electrons is the insulator's conduction edge less the channel's. By our own rule, the glass's valence edge passes over one filled level for every 20 anions, which in oxides usually puts it 0.2 to 0.7 eV under the highest, and with nitrogen can put it further. Its conduction edge passes over up to as many empty levels that are spread over fewer than ten atoms.", "run_times": ["r²SCAN and HSE06 on the channel's crystal (4 atoms): 11 s on 16 vCPUs (Intel Xeon).", "melt, quench and vibrations of the glass with PET-MAD, 6 runs (119 atoms): 1,091 to 1,161 s each on 4 vCPUs (Intel Xeon).", "r²SCAN relaxation of the glass in the DFT code, 6 runs (119 atoms): 146 to 546 s each on 16 vCPUs (Intel Xeon).", "levels of the glass in the DFT code, once with HSE06 and twice with dielectric-dependent PBE0, 6 runs (119 atoms): 312 to 539 s each on 16 vCPUs (Intel Xeon).", "melt and quench of the insulator on the channel with PET-MAD, 10 runs (300 atoms): 769 to 1,227 s each on 16 vCPUs (AMD EPYC, Intel Xeon).", "r²SCAN relaxation of the stack in the DFT code, 10 runs (390 atoms): 394 to 904 s each on 16 vCPUs (Intel Xeon)."]}